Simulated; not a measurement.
{"formula": "W7Mo", "space_group": "R-3m", "property": "plasma frequency and Fermi velocity", "method": {"name": "r²SCAN", "program": "The DFT code and BoltzTraP2 26.3.1", "known_error": "In our tests on 28 metals, its plasma frequencies missed the measured ones by 13% in the median and were mostly too high, most of all in the magnets Fe and FeSn, at 1.7 and 2.6 times the measured."}, "notes": ["BoltzTraP2 interpolated the bands from 14212 irreducible k-points. The sums over the Fermi surface are at 300 K, without spin–orbit coupling. The plasma frequency is Drude's, unscreened. All electrons are taken to have one mean free path λ, which isn't calculated. Correlations that make electrons heavier are left out."], "structure": {"cell": {"a": 8.956, "c": 10.97}, "sites": [["W", "6c", 0, 0, 0.1251], ["W", "18h", 0.1666, 0.8334, 0.4583], ["W", "18h", 0.1666, 0.8334, 0.7083], ["Mo", "6c", 0, 0, 0.3751]], "relaxed_in": "r²SCAN", "starting_structure": "a calculated one from the Alexandria database"}, "values": {"plasma_frequency_eV": 6.99, "rms_fermi_velocity_1e5_m_per_s": 8.8, "resistivity_times_mean_free_path_1e-16_ohm_m2": 9.81, "lowest_plasma_frequency_eV": 6.99, "highest_plasma_frequency_eV": 6.99, "resistivity_times_mean_free_path_along_best_axis_1e-16_ohm_m2": 9.8, "resistivity_times_mean_free_path_along_worst_axis_1e-16_ohm_m2": 9.82}, "ground_state": {"method": "r²SCAN", "program": "dft", "energy_above_hull_meV_per_atom": 0, "magnetic_order": "none"}, "notes_on_the_results": {"notes": ["The plasma frequency is 6.99 eV in the ab plane and 6.99 along c, with a root mean square of 6.99.", "The resistivity times λ is 9.82 × 10⁻¹⁶ Ω m² in the ab plane and 9.80 along c, with a harmonic mean of 9.81."]}, "run_times": {"this_property": ["r²SCAN single point with band energies, 39 runs (16 atoms, 196 k-points): from 11 s (bands at 40 k-points) to 66 s (bands at 748 k-points) on 16 vCPUs, summing to 27 min.", "BoltzTraP2, band interpolation and Boltzmann transport, 5 runs (16 atoms): from 10 s (12 bands, 40 irreducible k-points) to 29 s (13 bands, 1,782 irreducible k-points) on 4 vCPUs (AMD EPYC), summing to 80 s.", "BoltzTraP2, band interpolation and Boltzmann transport, 2 runs (16 atoms, 13 bands): 97 s (4,976 irreducible k-points) and 13 min (14,212 irreducible k-points) on 32 vCPUs.", "Together these used 15 vCPU-hours."]}}